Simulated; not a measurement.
{"formula": "Pb3(B3O7)(NO3)", "space_group": "Pnma", "property": "relaxed structure and ground state", "method": {"name": "PBE", "program": "VASP 6.6.1", "in_general": "The crystal is relaxed with density functional theory in VASP, a plane-wave PAW code, using PBE, a GGA functional, with spin. DFT starts from a learned potential's guess (PET-MAD or PET-OMat) where that lies near the starting structure, and from the starting structure too where the guess goes far. A few collinear magnetic orders are tried wherever a moment survives, and the relaxation keeps the starting symmetry unless such an order lowers it. All this is at 0 K, for perfectly ordered crystals, without zero-point energy, spin–orbit coupling, a Hubbard U or long-range dispersion forces. VASP gives the energies, forces and stresses, and our own optimiser moves the atoms and the cell, with the stress corrected for the finite cutoff.", "caveats": ["Spin–orbit coupling, which is left out, may narrow this gap. In our tests on 186 insulators with lead, pooled over methods from PBE and r²SCAN to hybrids and G₀W₀, it took 0.3 eV off the gap in the median, and up to 1.4."]}, "structure": {"cell": {"a": 10.696, "b": 8.221, "c": 11.294}, "sites": [["Pb", "4c", 0.2297, 0.25, 0.0444], ["Pb", "8d", 0.0749, 0.5259, 0.7698], ["B", "4c", 0.1622, 0.25, 0.3091], ["B", "8d", 0.1294, 0.1014, 0.5004], ["N", "4c", 0.3986, 0.25, 0.5875], ["O", "4c", 0.0582, 0.25, 0.2214], ["O", "4c", 0.1113, 0.25, 0.5594], ["O", "4c", 0.2826, 0.25, 0.2427], ["O", "4c", 0.3947, 0.25, 0.6995], ["O", "8d", 0.0969, 0.6164, 0.0319], ["O", "8d", 0.1253, 0.5389, 0.5655], ["O", "8d", 0.155, 0.0991, 0.3811]], "relaxed_in": "PBE", "starting_structure": "a measured one from the Crystallography Open Database", "before_relaxation": {"space_group": "Pnma", "cell": {"a": 10.348, "b": 7.891, "c": 11.212}, "sites": [["Pb", "4c", 0.2237, 0.25, 0.0362], ["Pb", "8d", 0.0867, 0.5191, 0.7647], ["B", "4c", 0.1539, 0.25, 0.3043], ["B", "8d", 0.1232, 0.0974, 0.4963], ["N", "4c", 0.3838, 0.25, 0.5942], ["O", "4c", 0.0437, 0.25, 0.2223], ["O", "4c", 0.1002, 0.25, 0.5538], ["O", "4c", 0.2734, 0.25, 0.2332], ["O", "4c", 0.3616, 0.25, 0.7012], ["O", "8d", 0.1024, 0.6151, 0.0377], ["O", "8d", 0.1209, 0.5484, 0.561], ["O", "8d", 0.1527, 0.0952, 0.3767]]}}, "values": {"volume_Å3_per_atom": 14.6, "density_g_per_cm3": 5.54, "formation_energy_eV_per_atom": -1.607, "band_gap_eV": 3.09, "least_direct_gap_eV": 3.13, "magnetic_order": "none"}, "measured": ["Measured at an unlisted temperature: a = 10.348 Å, b = 7.891 Å and c = 11.212 Å (Song et al., Inorganic Chemistry, 2013; COD 4335616). The relaxed volume is 8.5% larger. In the measured cell, the relaxed fractional coordinates put the farthest atom 0.34 Å from its measured place."], "notes_on_the_results": {"notes": ["Relaxed Pb₃(B₃O₇)(NO₃): space group Pnma, 68 atoms in the primitive cell, 14.60 Å³ per atom, 5.54 g/cm³", "Neighbours: Pb1 has 4 O (1 at 2.31, 2 at 2.34 and 1 at 2.71 Å) [PbO₄, all to one side, with angles of 57, 75, 96 and 112°]. Pb2 has 7 O (3 at 2.33 to 2.41 and 4 at 3.00 to 3.12 Å) [distorted PbO₃ trigonal pyramid; 1 more O at 3.21 Å]. B1 has 4 O at 1.49 Å. B2 has 3 O (2 at 1.37 and 1 at 1.40 Å). N has 3 O at 1.27 Å. O1 has 1 B at 1.49 Å and 3 Pb (2 at 2.33 and 1 at 2.71 Å). O2 and O7 have 2 B at 1.37 to 1.49 Å (121 to 122° apart). O3 has 1 B at 1.49 Å and 3 Pb (1 at 2.31 and 2 at 2.41 Å). O4 has 1 N at 1.27 Å and 2 Pb at 3.00 Å. O5 has 1 N at 1.27 Å. O6 has 1 B at 1.37 Å and 2 Pb at 2.34 and 2.37 Å. The shortest Pb–B distance is 3.08 Å, Pb–N 3.36 Å and Pb–Pb 3.68 Å.", "Formation energy: −1.607 eV per atom, from fcc Pb (space group Fm-3m), α-rhombohedral B (space group R-3m), N₂ molecules and O₂ molecules.", "Magnetism: no moments survive from a start with parallel spins.", "Band gap (PBE): 3.09 eV, indirect, from the zone-boundary point k = (0.5, 0, 0) to the zone-boundary point k = (0.5, 0, 0.5). At their nearest, the two edges' k-points lie 0.28 Å⁻¹ apart. The least direct gap is 3.13 eV, at a point near k = (0.33, 0, 0.33). Spin–orbit coupling, which is left out, may narrow this gap. In our tests on 186 insulators with lead, pooled over methods from PBE and r²SCAN to hybrids and G₀W₀, it took 0.3 eV off the gap in the median, and up to 1.4. Here k is in the reciprocal axes of the conventional cell."]}, "run_times": {"this_calculation": ["The learned potential PET-MAD, first guess at the structure, which DFT may not use (68 atoms): 22 s on 4 vCPUs (Intel Xeon).", "VASP, PBE single point (68 atoms, 8 k-points, spin-polarised, light settings): 12 min on 32 vCPUs (Intel Xeon).", "The learned potential PET-OMat, finite-difference Hessian to precondition DFT's relaxation, 2 runs (68 atoms): 20 to 22 s each on 4 vCPUs.", "VASP, PBE relaxation, 2 runs (68 atoms): 36 min (24 k-points, 3 steps) and 59 min (8 k-points, 10 steps) on 32 vCPUs (Intel Xeon).", "VASP, PBE single point with band energies (68 atoms, 12 k-points, bands at 72 k-points): 57 min on 32 vCPUs (AMD EPYC).", "Together these used 87 vCPU-hours."]}}